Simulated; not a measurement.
{"formula": "BaMgAgSn2", "space_group": "I-4m2", "property": "orbital make-up of the electronic states", "method": {"name": "r²SCAN, with Löwdin's projections of the states", "program": "our DFT code", "known_error": "In our tests on 61 crystals, our DFT code and VASP agreed within 0.05 eV on a centre and 1 point on a share nine times in ten, but another choice of orbitals often changes a share by 10 to 60% of itself, and typically moves a centre by 0.1 eV, or by 0.3 for an early metal's d and 0.7 for a metal's p."}, "notes": ["Our DFT code projects the states on free atoms' orbitals, made orthogonal by Löwdin's method, and our own script averages over energy, so counts and shares are approximate.", "A shell's centre is the mean energy of the middle 80% of its filled states, over all its element's atoms, and its marks are the means around their 10% and 90% points. Its count includes its share of the bonds, so a formally empty shell has one too.", "Energies are from the Fermi level, and states are counted down to −12 eV, or −17 for Ba 5p, Sn 5s and Sn 5p. A shell may have gaps between its marks, so its centre is a mean and needn't be a level. Weight in a distant band can pull a mark far out, and the centre too.", "Densities of states are of both spins, and are converged to about 5%, except beside narrow peaks and in dips. Those at the Fermi level are averaged over about 0.1 eV, so beside a steep edge they take in its tail.", "The rest of the states lies in shells that aren't named, such as most elements' outer s, or in no orbital, as between the atoms. Most metals' empty p shells aren't projected on, so their neighbours' counts and shares take in part of that weight.", "The empty d shell of Ba is projected on for the shares, and not for the counts.", "The d shell of Ba is wide enough to take in part of the neighbours' states, so its weight at the Fermi level can be too high.", "These states are calculated without spin–orbit coupling, which would split Ba 5p and Sn 5p."], "structure": {"cell": {"a": 4.8, "c": 12.168}, "sites": [["Ba", "2a", 0, 0, 0], ["Mg", "2c", 0, 0.5, 0.25], ["Ag", "2d", 0, 0.5, 0.75], ["Sn", "4e", 0, 0, 0.3814]], "relaxed_in": "r²SCAN", "starting_structure": "a calculated one from the Alexandria database"}, "values": {"filled_shells": {"Ba 5p": {"electrons_per_atom": 6.0, "centre_eV": -13.82, "lower_mark_eV": -13.9, "upper_mark_eV": -13.6}, "Ag 4d": {"electrons_per_atom": 9.8, "centre_eV": -4.82, "lower_mark_eV": -5.2, "upper_mark_eV": -4.1}, "Sn 5s": {"electrons_per_atom": 1.6, "centre_eV": -7.39, "lower_mark_eV": -8.7, "upper_mark_eV": -3.1}, "Sn 5p": {"electrons_per_atom": 3.7, "centre_eV": -2.12, "lower_mark_eV": -5.3, "upper_mark_eV": -0.6}}, "states_at_the_fermi_level_per_eV_per_atom": 0.25, "mean_states_per_eV_per_atom_in_ranges_from_the_fermi_level": {"−1.5 to 0 eV": 0.52, "−0.3 to 0 eV": 0.29, "0 to 0.3 eV": 0.25, "0 to 1.5 eV": 0.32}, "shares_at_the_fermi_level_percent": {"Sn 5p": 64, "Ba 5d": 20, "Ag 4d": 4, "Sn 5s": 3, "the rest": 9}, "states_at_the_fermi_level_per_eV_per_atom_of_its_element": {"Ba 5d": 0.25, "Ag 4d": 0.053, "Sn 5s": 0.02, "Sn 5p": 0.4}}, "ground_state": {"method": "r²SCAN", "program": "our DFT code", "energy_above_hull_meV_per_atom": 0, "magnetic_order": "none"}, "notes_on_the_results": {"notes": ["Within 1.5 eV of the Fermi level the density of states, per eV and atom and averaged over about 0.1 eV, is highest (0.90) at −1.20 eV. It stays above half of that from −1.83 to −0.73 eV, which reaches beyond those 1.5 eV. Within 1.5 eV of the Fermi level it is lowest (0.16) at +0.60 eV."]}, "run_times": {"this_property": ["Our DFT code, r²SCAN single point with density of states, 2 runs (5 atoms, 8×8×8 k-mesh, 15×15×15 k-mesh for the density of states): 56 to 60 s each on 4 vCPUs (AMD EPYC).", "Of these, the runs added for the analysis of the shells (methods run: r²SCAN) used 4.0 vCPU-minutes.", "Of these, the runs added for the analysis of the Fermi level (methods run: r²SCAN) used 3.7 vCPU-minutes.", "A calculation may also rest on runs that weren't added for it."]}}